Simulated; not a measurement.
{"formula": "Cs2PtCl4", "space_group": "P4/mmm", "property": "large polarons", "method": {"name": "r²SCAN+rVV10, by Fröhlich's model and Feynman's solution of it, from the band masses, the Born charges and the vibrations at Γ, with the response to a field in r²SCAN", "program": "dft", "known_error": "In our tests on six simple semiconductors and halides, the electrons' coupling lay within 20% of the value that follows from measurements in five (listed by Devreese, arXiv:cond-mat/0004497) and was half of it in CuCl (whose measured phonon we took from memory), and holes, edges of d or f bands and compounds of Pb, Bi or Po weren't tested."}, "notes": ["Spin–orbit coupling is left out. Where an edge is made of the levels of Pt, other than s levels, it can change that carrier's mass severalfold, and the other values change with the mass.", "Masses are in electron masses, at the polar phonons' energy from each band edge, and α is the Fröhlich coupling. The model leaves out short-range forces, which can trap a carrier whatever its α.", "The remaining notes are on the crystal's structure and ground state.", "In our tests on compounds of Rh, Ir, Pd, Pt or Au with oxygen or a halogen, the gap in r²SCAN+rVV10 was typically 30 to 50% narrower than HSE06's, which may itself be too wide.", "With spin–orbit coupling a gap in r²SCAN+rVV10 is usually too narrow, so it needn't be nearer the real one than the gap without."], "caution": "Some of these results are doubtful; see the notes after them.", "structure": {"cell": {"a": 7.274, "c": 4.703}, "sites": [["Cs", "2e", 0, 0.5, 0.5], ["Pt", "1a", 0, 0, 0], ["Cl", "4j", 0.2251, 0.2251, 0]], "relaxed_in": "r²SCAN+rVV10", "starting_structure": "a calculated one from the Materials Project"}, "values": {"electron_frohlich_coupling": 5.93, "electron_polaron_binding_meV": null, "electron_polaron_mass_m_e": null, "hole_frohlich_coupling": null, "hole_polaron_binding_meV": null, "hole_polaron_mass_m_e": null, "mean_longitudinal_polar_phonon_meV": 13}, "ground_state": {"method": "r²SCAN+rVV10", "program": "dft", "energy_above_hull_meV_per_atom": 45, "magnetic_order": "none"}, "notes_on_the_results": {"notes": ["ε∞ is 2.63 and ε₀ is 4.48, and 1/ε∞ − 1/ε₀, as a mean over directions, is 0.156. The longitudinal polar modes that screen most lie between 9 and 39 meV. One mean stands for them only roughly.", "Electrons, at M: the conductivity mass is 1.1, and α uses ⟨√m⟩² = 1.3. Summed over the polar modes, α is 5.93, and with a mean phonon of 13 meV the length √(ħ/2mω) is 14.7 Å. The polaron is bound by 88.1 meV, and its mass is 24. With the band's anisotropy, the coupling is taken to add to the polaron's mass as α = 7.57 would in a round band. By direction and band, the masses run from about 0.73 to 9.3 or more, so one mass stands for them only roughly. The polaron's binding and mass count as no value, since so strongly coupled a carrier may well trap itself and hop, which a large polaron's model doesn't describe.", "Holes, at M: the conductivity mass is 5.8, and α uses ⟨√m⟩² = 6.1, over 2 bands. Summed over the polar modes, α is 12.75, and with a mean phonon of 13 meV the length √(ħ/2mω) is 6.9 Å. The polaron is bound by 263 meV, and its mass is 3400. With the band's anisotropy, the coupling is taken to add to the polaron's mass as α = 14.03 would in a round band. The bands' mixing, which is left out, would make the polaron heavier. By direction and band, the masses run from about 3.5 to 18 or more, so one mass stands for them only roughly. The polaron's binding and mass are unsure, since so strongly coupled a carrier may well trap itself and hop, which a large polaron's model doesn't describe. None of these numbers for the holes counts as a value, since in r²SCAN+rVV10 another valley at Z, or a flat stretch of the band, lies within 0.05 eV of their edge, and the model leaves that out.", "The remaining notes are on the crystal's structure and ground state.", "The crystal's relaxation began in space group Cmcm with 14 atoms in the primitive cell, and ended within 0.03 Å of the higher symmetry of space group P4/mmm."]}, "run_times": {"this_property": ["r²SCAN+rVV10 finite-difference Γ-point phonons with their ground state (7 atoms, 72 k-points): 13 s on 16 vCPUs (AMD EPYC).", "r²SCAN DFPT permittivity and Born charges with their ground state (7 atoms, 72 k-points, further k-points of its own for the field's response): 21 s on 4 vCPUs (AMD EPYC).", "r²SCAN+rVV10 single point with band energies, 4 runs (7 atoms, 48 k-points): from 7 s (bands at 3 k-points) to 10 s (bands at 49 k-points) on 4 vCPUs (AMD EPYC), summing to 33 s.", "Together these used 7.1 vCPU-minutes."]}}